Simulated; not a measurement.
{"formula": "Y5InGe2", "space_group": "I4/mcm", "property": "magnetic ground state among collinear orders", "method": {"name": "r²SCAN", "program": "dft", "known_error": "On metals with no moment on V to Ni or in an f shell in our tests, it told rightly whether a magnet has a net moment or is an antiferromagnet in 4 of 7, gave moments to 7 of 18 that have no magnetic order, and made weak magnets' moments several times too large. Its competing phases and elements may have used any of our builds. Put on one zero, their energies agreed within 0.13 meV per atom in nine of ten, but about one magnetic run in fifty ended in another state."}, "notes": ["The moments are spins alone, and a site's is that within a sphere whose radius is about 0.4 of its atom's shortest bond.", "A label such as Y2 counts that element's sites, in the structure's order."], "caution": "Some of these results are doubtful; see the notes after them.", "values": {"magnetic_order": "ferromagnetic", "kind_of_order_is_decided_in_this_method": false, "net_moment_μB_per_formula_unit": 0.54, "magnetisation_T": 0.029, "site_moments_μB": {"Y2": 0.04, "In": 0.03}, "spin_polarisation_at_fermi_level_percent": -20, "list_of_orders": [{"order": "parallel spins", "energy_meV_per_magnetic_atom": 0}, {"order": "no moments", "energy_meV_per_magnetic_atom": 4.5}]}, "structure": {"cell": {"a": 7.865, "c": 13.796}, "sites": [["Y", "4c", 0, 0, 0], ["Y", "16l", 0.1587, 0.6587, 0.1398], ["In", "4a", 0, 0, 0.25], ["Ge", "8h", 0.3537, 0.8537, 0]], "relaxed_in": "r²SCAN", "starting_structure": "a calculated one from the Alexandria database"}, "ground_state": {"method": "r²SCAN", "program": "dft", "energy_above_hull_meV_per_atom": 9}, "notes_on_the_results": {"notes": ["By their coarse meshes of k-points, the list's energies can be several meV off.", "The polarisation is averaged over about 0.1 eV, and is negative since it favours the minority spin.", "The magnetic order is undecided, since a rougher run with opposed spins, which are slight within the atomic spheres, ended near or below parallel spins and wasn't followed up. The values are for the lowest of the other states. DFT often gives a metal weak moments that the real one lacks, so this one's may not be real.", "No state is clearly lower than this one, of those found from seven collinear starts. The list's distances and energies, per magnetic atom, are from rougher runs with fewer k-points, on the structure relaxed from parallel spins. With the full k-points, and relaxed only where that promised a gain, the best other state lies 4.8 meV per magnetic atom higher. Most of the moment lies outside the spheres of the atoms that count as magnetic, so these energies aren't couplings between those atoms' spins. One rougher run, whose opposed spins are slight within the atomic spheres, ended 1.7 meV per magnetic atom below parallel spins, and isn't counted among the other states. So parallel spins may lead by less or not at all. The atoms that count as magnetic here are 4/5 of the Y."]}}